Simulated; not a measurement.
{"formula": "Ti5Pt4Ga", "space_group": "P4/mmm", "property": "electric field gradients and quadrupole couplings", "method": {"name": "r²SCAN", "program": "dft", "known_error": "These runs use the DFT code's usual PAW data, as the ground state did."}, "notes": ["The gradients are for atoms at rest. Vzz is the tensor's principal value of largest size. A coupling is the size of eQVzz/h, for the isotope's tabulated quadrupole moment Q (Stone, IAEA, INDC(NDS)-0833, 2021). A site's number counts its element's sites in the structure's order.", "Spin–orbit coupling is left out, which can move the gradients at and beside Pt. In our tests it moved some heavy elements' by next to nothing, and Bi's in Bi₂Se₃ by over half.", "The gradients are those of the magnetic state, whose order, uneven filling of the orbitals or slight distortion can give a site a gradient or an asymmetry that the structure's symmetry forbids. Where it makes a site's atoms differ, the largest is given. An NQR line leaves out the hyperfine field of that order, which would split it.", "The remaining notes are on the crystal's structure and ground state.", "r²SCAN can give a metal moments that are too large, or that the real one lacks, and can choose the wrong order."], "caution": "Some of these results are doubtful; see the notes after them.", "values": {"sites": {"Ti1": {"Vzz_1e21_V_per_m2": 0.65, "asymmetry": 0.0, "isotope": "49Ti", "quadrupole_coupling_size_MHz": 3.86, "highest_NQR_line_MHz": 0.827}, "Ti2": {"Vzz_1e21_V_per_m2": 0.48, "asymmetry": 0.0, "isotope": "49Ti", "quadrupole_coupling_size_MHz": 2.87, "highest_NQR_line_MHz": 0.614}, "Ti3": {"Vzz_1e21_V_per_m2": 0.7, "asymmetry": 0.0, "isotope": "49Ti", "quadrupole_coupling_size_MHz": 4.2, "highest_NQR_line_MHz": 0.901}, "Pt1": {"Vzz_1e21_V_per_m2": -6.2, "asymmetry": 0.0, "Vzz_axis": "along c"}, "Pt2": {"Vzz_1e21_V_per_m2": -10.0, "asymmetry": 0.0, "Vzz_axis": "along c"}, "Ga": {"Vzz_1e21_V_per_m2": -9.15, "asymmetry": 0.0, "isotope": "69Ga", "quadrupole_coupling_size_MHz": 37.9, "highest_NQR_line_MHz": 18.9}}}, "structure": {"cell": {"a": 2.816, "c": 19.486}, "sites": [["Ti", "1a", 0, 0, 0], ["Ti", "2g", 0, 0, 0.1991], ["Ti", "2g", 0, 0, 0.3973], ["Pt", "2h", 0.5, 0.5, 0.0992], ["Pt", "2h", 0.5, 0.5, 0.2985], ["Ga", "1d", 0.5, 0.5, 0.5]], "relaxed_in": "r²SCAN", "starting_structure": "a calculated one from the Alexandria database"}, "ground_state": {"method": "r²SCAN", "program": "dft", "energy_above_hull_meV_per_atom": 26, "magnetic_order": "antiferromagnetic", "kind_of_order_is_decided_in_this_method": false}, "notes_on_the_results": {"notes": ["By Löwdin's projections in the DFT code, Pt1's d orbitals hold 8.91 electrons, and dxy + dx²−y² − (dxz + dyz)/2 − dz² is −0.01, with z along the axis of Vzz; Pt2's d orbitals hold 8.89 electrons, and dxy + dx²−y² − (dxz + dyz)/2 − dz² is −0.02, with z along the axis of Vzz. These counts move charge from anions to cations, so they compare only between sites with like neighbours, and to about 0.03 electron. A positive imbalance makes Vzz more positive, but uneven p orbitals, which aren't counted, often outweigh it.", "The gradient at Pt1 and Pt2 is what is left of large parts that cancel.", "At Ti1, Ti2, Ti3 and Ga, a coarser mesh of k-points may change the gradient by up to a quarter, or by 0.04 × 10²¹ V/m² where it is small.", "We haven't compared a gradient at Pt1 and Pt2 with measurement, so the known error doesn't cover it.", "The remaining notes are on the crystal's structure and ground state.", "The magnetic order is undecided, since the lowest states are too close to rank with confidence."]}, "run_times": {"this_property": ["r²SCAN single point with electric field gradients (20 atoms, 648 k-points, spin-polarised): 6.7 min on 16 vCPUs (Intel Xeon).", "r²SCAN single point with electric field gradients on a coarser k-mesh as a check (20 atoms, 324 k-points, spin-polarised): 4.5 min on 4 vCPUs (Intel Xeon).", "r²SCAN single point (20 atoms, 338 k-points, spin-polarised): 82 s on 16 vCPUs (AMD EPYC).", "Together these used 2.4 vCPU-hours."]}}